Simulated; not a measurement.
{"formula": "CaLa2Zn9", "space_group": "R-3m", "property": "optical response and colour of a metal", "method": {"name": "r²SCAN", "program": "dft", "known_error": "In our tests on 21 metals, its reflectance near 633 nm missed the measured one by 4 percentage points in the median, but by 19 to 28 in copper, TiN and AuAl₂, and in an earlier test by 38 in VN."}, "notes": ["The spectrum is that of independent particles, without local fields or spin–orbit coupling. The free electrons' damping isn't calculated, but taken as 0.1 eV. The transitions between bands are smeared by 0.1 eV, and their lifetimes, which would smooth peaks and dips, are left out.", "A reflectance is a flat surface's at normal incidence, and the colour is that of its mirror reflection in daylight. They and ε are means over polarisations. The film is free-standing and has that mean ε, and the sunlight is AM1.5G. The sphere is far smaller than the wavelength, and a value for a range is a mean over photon energy.", "r²SCAN misplaces the f levels of La, so the transitions from or to them are unreliable.", "The lowest plasmon is taken as the first energy at which ε₁ rises through zero with an ε₂ under 2, or under 5 if that zero is sharp. The strongest peak of energy loss can lie far higher. Over 8 eV ε₁ often grazes zero, so the plasmon can be many eV wide, and another zero could have counted. Its energy hasn't been tested against measurement."], "structure": {"cell": {"a": 5.508, "c": 26.263}, "sites": [["Ca", "3a", 0, 0, 0], ["La", "6c", 0, 0, 0.1446], ["Zn", "3b", 0, 0, 0.5], ["Zn", "6c", 0, 0, 0.3345], ["Zn", "18h", 0.1658, 0.8342, 0.2542]], "relaxed_in": "r²SCAN", "starting_structure": "a calculated one from the Alexandria database"}, "values": {"unscreened_plasma_energy_of_free_electrons_eV": 4.45, "polarisation_of_plasmon_and_onset": "none, as they are those of the mean ε", "lowest_plasmon_eV": 11.81, "interband_onset_eV": null, "reflectance_percent": {"450 nm": 66, "550 nm": 65, "633 nm": 65, "650 nm": 65}, "permittivity_at_633_nm": {"ε1": -9.7, "ε2": 21}, "interband_ε2": {"0.5 eV": 107, "0.75 eV": 65, "1 eV": 52, "1.25 eV": 34, "1.5 eV": 26, "2 eV": 20, "3 eV": 9.1, "5 eV": 6.4}, "plasmonic_quality_−ε1/ε2_at_633_nm": 0.47, "colour_CIELAB": {"L*": 84, "a*": 0, "b*": -1, "C*": 1}, "sunlight_absorbed_by_an_opaque_piece_percent": 30, "daylight_through_a_10_nm_film_percent": 21, "width_of_hyperbolic_range_eV": 0.0, "absorption_of_a_small_sphere_in_water_um2_per_um3": {"400 to 700 nm": 16, "700 to 1350 nm": 3.9}, "mean_interband_ε2_from_800_to_2500_nm": 52}, "ground_state": {"method": "r²SCAN", "program": "dft", "energy_above_hull_meV_per_atom": 77, "magnetic_order": "none"}, "notes_on_the_results": {"notes": ["The free electrons' plasma energy is 4.45 eV (4.4 across c and 4.5 along c). With the transitions between bands, the lowest plasmon lies at 11.81 eV, where the mean ε₁ rises through zero and ε₂, with the free electrons' part, is 0.63.", "The mean ε₂ of the transitions between bands is already over 1 at 0.3 eV, the lowest energy that is looked at, so no onset is given. A clear window, in which it stays under 1 just above the plasmon, is looked for only where the plasmon lies under 5 eV.", "The absorption of a small sphere of it in water has no strong, clear peak between 0.5 and 5 eV, but rises to 83 μm² per μm³ by 5 eV. The sphere's plasmon needs ε₁ near −3.5 and a small ε₂."]}, "run_times": {"this_property": ["r²SCAN single point with independent-particle optics (12 atoms, 256 k-points, 169 bands, k·p interpolation between the k-points): 2.3 min on 4 vCPUs (Intel Xeon)."]}}